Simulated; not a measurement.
{"formula": "Ca2ZnSb2", "space_group": "Ibam", "property": "lattice thermal conductivity", "of": {"temperature_K": 300}, "method": {"name": "the phonons' Boltzmann equation with three-phonon, four-phonon and isotope scattering but none by electrons, and wave-like tunnelling between branches, on forces from r²SCAN+rVV10", "program": "The DFT code, phono3py 4.13 and FourPhonon 1.3, with our own scripts for the force constants", "known_error": "In our test of r²SCAN near 300 K on 44 crystals that are bonded in three dimensions, it lay typically 13% above single crystals' measured values and 50% above polycrystals', and one in ten was off by a factor of 2. None of those was a metal or a magnet, or held hydrogen."}, "notes": ["The crystal is taken as perfectly ordered, and any mixing of its elements on one kind of site, as in a solid solution, would usually lower the conductivity, and greatly if their masses differ widely.", "The conductivity is a mean over directions, for the perfect lattice as it is at 0 K, whether or not that survives to this temperature.", "The force constants were fitted to the forces in 128 randomly displaced supercells, without the long-range forces of Born charges, which need a gap.", "The strongest bonds set the cubic forces' share, which says little of a loosely held atom.", "The carriers' medians are weighted by the heat that each mode carries, and that of the free path needn't be the product of the other two. These medians follow whichever modes still carry the heat, so more scattering can raise them.", "Branches are counted from the lowest at each wavevector.", "The phonons' mesh has 990 wavevectors, and a listed mode's share of the heat is that of all its equivalent wavevectors together. The modes nearest Γ also stand for the longer waves that the mesh misses, so their shares, and those of the lowest frequencies, depend on the mesh.", "Tunnelling between branches is in the conductivity, and is left out of the shares of the heat and of the medians.", "The heat capacity and the diffusivity too are the vibrations' alone.", "The supercells' electrons are smeared by 0.2 eV, which weakens any anomaly that comes from the Fermi surface.", "Wavevectors q are in the reciprocal axes of the conventional cell. After ≡ comes the shortest equivalent one.", "The values leave out spin–orbit coupling."], "caution": "The crystal's structure or ground state is in some doubt; see the notes after the results.", "structure": {"cell": {"a": 6.627, "b": 12.993, "c": 6.485}, "sites": [["Ca", "8j", 0.2046, 0.3644, 0], ["Zn", "4a", 0, 0, 0.25], ["Sb", "8j", 0.2257, 0.1208, 0]], "relaxed_in": "r²SCAN+rVV10", "starting_structure": "a guess, made by putting other elements into another crystal's structure, and relaxing or resizing it with learned potentials"}, "values": {"conductivity_W_per_m_K": 2.1, "conductivity_by_axis_W_per_m_K": {"a": 2.0, "b": 1.9, "c": 2.3}, "isotopically_pure_conductivity_W_per_m_K": 2.1, "conductivity_in_100_nm_grains_W_per_m_K": 1.3, "conductivity_by_axis_within_one_100_nm_grain_W_per_m_K": {"a": 1.2, "b": 1.0, "c": 1.5}, "frequency_below_which_heat_is_carried_in_100_nm_grains_cm-1": {"50%": 43, "90%": 137}, "percent_of_heat_by_the_lowest_three_branches_in_100_nm_grains": 73, "lattice_thermal_diffusivity_mm2_per_s": 1.4, "isochoric_heat_capacity_MJ_per_m3_K": 1.43, "heat_carriers": {"median_free_path_nm": 42, "median_speed_km_per_s": 2.1, "median_lifetime_ps": 20, "percent_of_heat_capacity_that_carries_half_the_heat": 0.44}, "frequency_below_which_heat_is_carried_cm-1": {"50%": 30, "90%": 89}, "percent_of_heat_by_frequency_cm-1": {"0 to 20": 28, "20 to 40": 35, "40 to 60": 19, "60 to 80": 5, "80 to 100": 3, "100 to 120": 2, "120 to 140": 1, "140 to 160": 2, "over 160": 3}, "percent_of_heat_by_branch": {"1": 26, "2": 32, "3": 26, "4": 2, "5": 1, "6": 1, "7 to 30": 12}, "modes_that_carry_the_most_heat": [{"branch": 3, "at": "q = (1/9, 1/5, 1/11)", "equivalent_wavevectors": 8, "frequency_cm-1": 36, "speed_km_per_s": 3.7, "lifetime_ps": 36, "percent_of_heat": 4.5}, {"branch": 2, "at": "q = (0, 1/5, 0)", "equivalent_wavevectors": 2, "frequency_cm-1": 11, "speed_km_per_s": 2.1, "lifetime_ps": 320, "percent_of_heat": 3.9}, {"branch": 1, "at": "q = (0, 1/5, 0)", "equivalent_wavevectors": 2, "frequency_cm-1": 11, "speed_km_per_s": 2.0, "lifetime_ps": 260, "percent_of_heat": 3.0}, {"branch": 1, "at": "q = (0, 1/5, 1/11)", "equivalent_wavevectors": 4, "frequency_cm-1": 16, "speed_km_per_s": 2.2, "lifetime_ps": 120, "percent_of_heat": 2.8}, {"branch": 1, "at": "q = (0, 0, 1/11)", "equivalent_wavevectors": 2, "frequency_cm-1": 10, "speed_km_per_s": 2.2, "lifetime_ps": 230, "percent_of_heat": 2.7}, {"branch": 2, "at": "q = (0, 0, 1/11)", "equivalent_wavevectors": 2, "frequency_cm-1": 12, "speed_km_per_s": 2.4, "lifetime_ps": 180, "percent_of_heat": 2.7}, {"branch": 2, "at": "q = (1/9, 0, 1/11)", "equivalent_wavevectors": 4, "frequency_cm-1": 16, "speed_km_per_s": 2.2, "lifetime_ps": 110, "percent_of_heat": 2.6}, {"branch": 1, "at": "q = (1/9, 0, 0)", "equivalent_wavevectors": 2, "frequency_cm-1": 12, "speed_km_per_s": 2.1, "lifetime_ps": 170, "percent_of_heat": 2.5}], "heat_capacity_weighted_anharmonic_linewidth_percent_of_frequency": 2.2, "cubic_forces_at_classical_thermal_displacements_percent_of_harmonic": 21, "four_phonon_percent_of_heat_carrying_phonons_scattering": 7, "tunnelling_percent_of_conductivity": 6}, "ground_state": {"method": "r²SCAN+rVV10", "program": "dft", "energy_above_hull_meV_per_atom": 13, "magnetic_order": "none"}, "notes_on_the_results": {"notes": ["In r²SCAN+rVV10 the crystal has no gap, or one of under 0.1 eV. Heat that electrons carry, which is most of a good metal's, is left out, and so is their scattering of phonons. In our test, InAs, InSb and black phosphorus, whose calculated gaps are under 0.1 eV, came within 13% of their measured conductivities. Cu, TiC and θ-TaN came within 15% of the lattice's part in published calculations that have that scattering, but W was 4 times as high. Al was about 2 to 3.5 times as high as published even without it. TiN, HfN, TaC and NbC, which were checked for their high values, were 4 to 9 times as high as published lattice parts.", "The conductivity would be 7% higher without four-phonon scattering, and unchanged in the relaxation-time approximation.", "Our own correction for the longest sound waves, which phono3py's mesh samples poorly, gives 15% of the conductivity.", "The grains' walls are taken to scatter every phonon. The conductivity in grains includes 0.13 W/(m K) of tunnelling, which was calculated again with the walls' scattering added to the modes' widths. The values by axis within one grain include tunnelling.", "Tunnelling isn't calculated again for the mean values without four-phonon scattering and with one isotope of each element, but is held at 0.13 W/(m K).", "By the fitted force constants, the lowest optical mode at Γ is 72 cm⁻¹, moving the atoms mostly along a, with 88% of its kinetic energy on Sb; and the lowest mode of the waves that double the cell, at the zone-boundary point q = (0, 0, 1) ≡ (0, 1, 0), is 35 cm⁻¹, moving the atoms mostly along c, with 61% of its kinetic energy on Sb, 21% on Zn and 18% on Ca. Under 40 cm⁻¹ the fit can be off by tens of cm⁻¹, and can hide a weak instability. A mode can be low because its atoms are heavy, so these shares needn't show which atom is held most loosely.", "A separate calculation of its harmonic spectrum, by frozen waves, found no imaginary mode at its own wavevectors.", "The remaining notes are on the crystal's structure and ground state.", "The crystal lies 13 meV per atom above another structure of this formula, one built by analogy with a form of Ca₂CdSb₂, in space group Pnma.", "The ground state's bands, in r²SCAN+rVV10, touch or overlap only slightly, and that functional can close a real gap."]}, "run_times": {"this_property": ["Drawing of randomly displaced supercells: 2 s on 4 vCPUs (AMD EPYC).", "r²SCAN+rVV10 single point, 132 runs: from 9 s (30 atoms, 18 k-points) to 1.8 min (50 atoms, 60 k-points) on 16 vCPUs, summing to 69 min.", "phono3py and FourPhonon, phonon Boltzmann transport with three-phonon scattering and randomly sampled four-phonon processes, after a fit of force constants to given forces (10 atoms, 990 three-phonon q-points): 6.0 min on 16 vCPUs (AMD EPYC).", "Together these used 20 vCPU-hours."]}}